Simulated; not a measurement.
{"material": "amorphous SiO₂/largely crystalline HfO₂ with an oxide layer of 75% Rb and 25% Nb", "family": "dipole layers between amorphous silica and largely crystalline hafnia", "design": {"dopant": "Nb", "codopant": "Rb", "share": 75}, "added_cations_1e14_per_cm2": {"Nb": 1.81, "Rb": 5.44}, "method": "Learned potentials made this structure. NEP89 quenched the two films, and PET-MAD relaxed them, and then, with every mass set to 25 u, melted the middle of the stack at 5000 K, held it at 3200 K for 4.5 ps, cooled it to 1400 K in 9 ps and then to 100 K, and relaxed it. r²SCAN at 500 eV (PAW, Γ point, dipole correction) then relaxed it for up to 12 steps, towards 0.12 eV/Å. Atoms tagged 0 stayed where the potentials put them, and those tagged 2 moved as one body. The undoped stacks' and crystalline oxides' values were calculated beforehand in the DFT code, with the same PAW files. A threshold shift is the vacuum step of a blank, which is the same stack with a layer of HfO₂, less this stack's.", "check_against_measurements": "This method missed its check: for six elements, differences between mean shifts were 0.32 V off, where 0.25 was allowed and predicting no change gives 0.44. That supports a large change's direction, and not its size. The other quantities are unchecked. No measured shift was compared for Nb. No measured shift was compared for Rb.", "limits": "There is no silicon channel, gate metal or fixed charge, and the layer was put at the interface by hand. The potentials have no explicit long-range electrostatics. PET-MAD's energies favour large dipoles more than r²SCAN's do, so it probably exaggerates differences between layers. The slab's free faces can set its gap. The melt's height is fixed by an assumed volume for each oxide, which the added thickness mostly repeats.", "note": "This is one small glass. Its step scatters from glass to glass by 0.6 to 1.2 V, depending on the layer, so only the mean of many is a prediction. A state's shares are as the DFT code divides it among the atoms, and another division would give other shares.", "zero_of_the_shifts": "The blank only adds HfO₂ to HfO₂, which should shift nothing, yet its vacuum step lies 0.26 ± 0.05 V from that of the stack with no layer, for an unknown cause. So the zero of these shifts is unsure by about that much, and those from the blank were mostly more negative than the measured ones.", "threshold_shift_of_all_cells_V": {"mean": -1.664, "standard_error": 0.115, "cells": 126, "mean_from_the_stack_with_no_layer": -1.396}, "r2SCAN": {"vacuum_step_hafnia_less_silica_eV": -1.517, "slab_gap_eV": 3.029, "highest_filled_state_shares": {"Si": 0.06, "O": 0.93, "Hf": 0.0, "Rb": 0.02, "Nb": 0.0}, "lowest_empty_state_shares": {"Si": 0.01, "O": 0.33, "Hf": 0.03, "Rb": 0.01, "Nb": 0.62}, "threshold_shift_V": -0.415, "largest_force_left_eV_per_angstrom": 0.061, "dopants": {"Nb": {"effective_coordination_number": 4.24, "oxygen_bond_angstrom": 1.892, "share_of_its_oxygens_on_Si": 0.2, "share_of_its_oxygens_on_Hf": 0.7}, "Rb": {"effective_coordination_number": 5.98, "oxygen_bond_angstrom": 2.978, "share_of_its_oxygens_on_Si": 0.77, "share_of_its_oxygens_on_Hf": 0.26}}, "Si_O_Si_bridges": 44, "oxygens_on_one_Si": 8, "O_O_bonds": 0}, "structure_from_the_learned_potentials": {"cell_angstrom": [10.5, 10.5, 30.0], "elements": "Si O O O O Si Si O O O Si O Si O O Si Si O Si Si O O O O O O O Si O O Si O O O O O O O Si O Si Si O O Si O Si O O O O Si O O O O Si O O O Si O O Si O O Si O O Si Si Si O Hf Hf O O O O O O O O Hf O Hf O O O O O Hf O Hf O Hf O O O O O Hf Hf O O Hf Hf O O O O O Hf Hf O O O O Hf Hf O O O O Hf Hf O O O O Hf Hf O O Hf Hf O Hf Hf O O O Hf O O Rb Rb O Nb Rb O O Rb Nb O Rb O O Rb O", "tags": "0000010110110111001010101011001011000011011001010110110111100001101001002212221211111122212121211221211122121112221111221221121112222221122122111111111111111111", "positions_angstrom": [[2.89, 8.423, 6.024], [7.888, 6.806, 6.372], [8.286, 2.009, 7.35], [9.665, 8.575, 5.876], [4.387, 8.602, 5.449], [8.312, 1.353, 13.711], [6.776, 9.222, 8.906], [4.066, 3.075, 10.172], [10.03, 5.34, 12.937], [8.072, 8.752, 8.042], [6.925, 7.956, 16.472], [9.369, 6.82, 10.815], [1.938, 3.24, 7.091], [7.382, 10.485, 9.749], [7.48, 5.307, 13.332], [8.449, 5.686, 10.079], [1.843, 8.073, 8.565], [3.144, 2.26, 6.611], [5.76, 6.995, 10.843], [1.388, 6.0, 6.566], [6.413, 2.101, 10.689], [4.971, 0.527, 5.859], [2.627, 9.597, 12.422], [1.742, 9.541, 5.667], [8.592, 4.348, 11.018], [8.966, 5.626, 8.56], [6.902, 6.057, 10.156], [8.688, 4.407, 12.642], [0.643, 9.047, 8.024], [0.4, 2.81, 6.787], [0.159, 1.059, 10.397], [2.182, 4.626, 6.328], [2.03, 8.311, 10.129], [8.656, 2.966, 13.328], [7.006, 9.18, 5.614], [5.868, 2.868, 6.303], [1.496, 6.551, 8.097], [10.315, 5.756, 6.268], [1.478, 8.993, 11.547], [6.021, 8.406, 10.036], [8.16, 8.385, 6.447], [7.661, 1.065, 10.924], [6.922, 0.835, 18.74], [10.125, 0.452, 6.396], [8.85, 5.644, 6.937], [1.596, 1.803, 10.647], [0.329, 9.528, 6.486], [0.345, 10.06, 10.992], [4.987, 1.571, 8.362], [6.273, 7.446, 12.39], [0.755, 7.762, 12.401], [9.874, 1.693, 7.368], [9.211, 1.585, 10.977], [7.053, 1.455, 14.784], [2.157, 7.042, 5.589], [4.318, 6.475, 10.843], [7.33, 6.942, 13.484], [1.966, 4.232, 11.405], [9.604, 0.648, 14.216], [5.635, 9.435, 7.779], [4.702, 1.822, 6.77], [6.578, 3.609, 8.665], [3.113, 8.473, 7.641], [9.925, 6.878, 12.33], [6.784, 7.36, 14.933], [1.97, 3.516, 8.676], [2.382, 3.286, 10.254], [10.328, 1.296, 8.853], [8.047, 4.34, 6.473], [5.483, 2.692, 9.496], [7.188, 3.207, 7.195], [5.518, 9.542, 6.165], [3.469, 2.122, 22.724], [10.468, 0.651, 24.117], [1.7, 7.446, 19.081], [6.964, 2.121, 22.728], [5.213, 4.609, 24.494], [5.219, 7.05, 24.544], [5.155, 8.773, 20.889], [5.22, 9.858, 24.49], [3.418, 8.826, 18.88], [6.952, 3.475, 18.91], [8.814, 8.759, 20.848], [3.397, 10.217, 20.405], [1.752, 3.408, 17.224], [10.398, 4.951, 20.4], [10.465, 4.649, 22.536], [10.463, 7.373, 22.731], [10.474, 9.9, 22.532], [0.032, 1.096, 18.797], [1.721, 9.855, 24.488], [5.07, 7.631, 19.122], [3.466, 4.65, 22.538], [3.525, 4.916, 20.432], [10.466, 2.124, 22.73], [6.949, 4.7, 20.484], [1.7, 8.755, 20.835], [3.466, 7.37, 22.734], [8.714, 4.609, 24.492], [8.42, 6.02, 20.221], [6.971, 7.368, 22.725], [1.634, 2.33, 19.043], [8.888, 7.66, 19.049], [3.488, 6.252, 18.793], [1.72, 1.797, 24.54], [3.469, 0.651, 24.115], [5.174, 2.196, 19.099], [8.712, 7.053, 24.551], [10.449, 6.365, 18.96], [5.706, 7.228, 17.241], [8.689, 3.511, 20.915], [3.472, 9.895, 22.533], [6.967, 5.903, 24.121], [8.715, 3.239, 23.019], [5.391, 6.025, 20.358], [0.058, 8.865, 18.789], [3.764, 4.904, 15.724], [8.811, 7.597, 13.292], [6.965, 0.653, 24.119], [8.716, 8.489, 23.016], [5.222, 0.766, 20.573], [1.714, 4.605, 24.492], [8.72, 9.862, 24.484], [5.44, 1.974, 16.988], [8.771, 2.224, 19.112], [1.716, 8.486, 23.016], [10.315, 3.586, 18.996], [1.694, 0.82, 20.67], [5.159, 3.471, 20.882], [5.214, 1.802, 24.546], [5.216, 3.241, 23.019], [5.219, 8.487, 23.017], [1.71, 7.048, 24.546], [6.967, 9.899, 22.536], [10.462, 5.901, 24.122], [6.957, 10.081, 20.436], [1.801, 3.528, 20.736], [1.717, 3.239, 23.016], [3.464, 5.901, 24.124], [1.758, 6.029, 20.585], [8.714, 1.802, 24.546], [6.968, 4.646, 22.537], [0.024, 10.187, 20.383], [6.74, 9.585, 16.348], [8.462, 1.991, 17.062], [3.946, 10.352, 10.167], [5.067, 9.787, 13.734], [8.702, 0.767, 20.551], [6.959, 1.006, 16.652], [6.514, 4.481, 16.021], [1.744, 6.551, 17.095], [6.952, 8.563, 19.093], [1.183, 2.511, 13.679], [2.791, 4.978, 17.192], [3.379, 1.198, 18.861], [0.067, 8.958, 15.533], [3.756, 3.794, 18.75], [7.467, 0.602, 12.468], [3.046, 5.982, 13.043], [8.376, 7.56, 17.065]]}, "structure_after_r2SCAN": {"cell_angstrom": [10.5, 10.5, 30.0], "elements": "Si O O O O Si Si O O O Si O Si O O Si Si O Si Si O O O O O O O Si O O Si O O O O O O O Si O Si Si O O Si O Si O O O O Si O O O O Si O O O Si O O Si O O Si O O Si Si Si O Hf Hf O O O O O O O O Hf O Hf O O O O O Hf O Hf O Hf O O O O O Hf Hf O O Hf Hf O O O O O Hf Hf O O O O Hf Hf O O O O Hf Hf O O O O Hf Hf O O Hf Hf O Hf Hf O O O Hf O O Rb Rb O Nb Rb O O Rb Nb O Rb O O Rb O", "tags": "0000010110110111001010101011001011000011011001010110110111100001101001002212221211111122212121211221211122121112221111221221121112222221122122111111111111111111", "positions_angstrom": [[2.89, 8.423, 6.024], [7.888, 6.806, 6.372], [8.286, 2.009, 7.35], [9.665, 8.575, 5.876], [4.387, 8.602, 5.449], [8.217, 1.367, 13.706], [6.776, 9.222, 8.906], [4.059, 3.084, 10.175], [9.906, 5.373, 12.92], [8.072, 8.752, 8.042], [6.652, 7.913, 16.395], [9.224, 6.854, 10.808], [1.938, 3.24, 7.091], [7.386, 10.505, 9.718], [7.354, 5.274, 13.31], [8.364, 5.693, 10.046], [1.843, 8.073, 8.565], [3.144, 2.26, 6.611], [5.658, 6.985, 10.726], [1.388, 6.0, 6.566], [6.392, 2.097, 10.692], [4.971, 0.527, 5.859], [2.562, 9.554, 12.417], [1.742, 9.541, 5.667], [8.497, 4.365, 10.998], [8.966, 5.626, 8.56], [6.808, 6.044, 10.058], [8.585, 4.412, 12.62], [0.643, 9.047, 8.024], [0.4, 2.81, 6.787], [0.139, 1.095, 10.402], [2.182, 4.626, 6.328], [1.954, 8.308, 10.138], [8.56, 2.972, 13.304], [7.006, 9.18, 5.614], [5.868, 2.868, 6.303], [1.496, 6.551, 8.097], [10.315, 5.756, 6.268], [1.39, 8.997, 11.54], [6.027, 8.442, 10.06], [8.16, 8.385, 6.447], [7.654, 1.074, 10.9], [6.639, 0.763, 18.653], [10.125, 0.452, 6.396], [8.85, 5.644, 6.937], [1.58, 1.824, 10.655], [0.329, 9.528, 6.486], [0.292, 10.096, 10.998], [4.987, 1.571, 8.362], [6.087, 7.337, 12.321], [0.602, 7.802, 12.396], [9.874, 1.693, 7.368], [9.188, 1.639, 10.958], [6.894, 1.447, 14.709], [2.157, 7.042, 5.589], [4.201, 6.524, 10.611], [7.152, 6.898, 13.432], [1.941, 4.262, 11.393], [9.498, 0.693, 14.277], [5.635, 9.435, 7.779], [4.702, 1.822, 6.77], [6.578, 3.609, 8.665], [3.113, 8.473, 7.641], [9.776, 6.911, 12.321], [6.54, 7.322, 14.853], [1.97, 3.516, 8.676], [2.372, 3.3, 10.257], [10.328, 1.296, 8.853], [8.047, 4.34, 6.473], [5.474, 2.696, 9.494], [7.188, 3.207, 7.195], [5.518, 9.542, 6.165], [3.169, 2.045, 22.642], [10.168, 0.575, 24.035], [1.402, 7.358, 18.989], [6.664, 2.045, 22.646], [4.913, 4.532, 24.412], [4.919, 6.973, 24.463], [4.846, 8.698, 20.799], [4.92, 9.782, 24.408], [3.116, 8.759, 18.793], [6.656, 3.408, 18.834], [8.521, 8.677, 20.769], [3.099, 10.145, 20.319], [1.478, 3.324, 17.152], [10.105, 4.872, 20.319], [10.165, 4.573, 22.455], [10.163, 7.296, 22.65], [10.174, 9.824, 22.451], [-0.272, 1.014, 18.73], [1.421, 9.779, 24.406], [4.768, 7.569, 19.034], [3.166, 4.573, 22.456], [3.24, 4.837, 20.349], [10.166, 2.047, 22.649], [6.652, 4.625, 20.408], [1.398, 8.678, 20.756], [3.166, 7.294, 22.652], [8.414, 4.532, 24.41], [8.127, 5.933, 20.137], [6.671, 7.292, 22.644], [1.323, 2.244, 18.964], [8.596, 7.577, 18.98], [3.195, 6.183, 18.715], [1.42, 1.721, 24.458], [3.169, 0.575, 24.033], [4.883, 2.123, 19.004], [8.412, 6.977, 24.47], [10.155, 6.284, 18.884], [5.396, 7.217, 17.137], [8.392, 3.432, 20.835], [3.172, 9.819, 22.451], [6.667, 5.826, 24.039], [8.415, 3.162, 22.937], [5.11, 5.951, 20.251], [-0.245, 8.787, 18.705], [3.483, 4.83, 15.647], [8.62, 7.596, 13.268], [6.665, 0.577, 24.038], [8.416, 8.412, 22.934], [4.93, 0.693, 20.483], [1.414, 4.529, 24.411], [8.42, 9.785, 24.403], [5.168, 1.92, 16.892], [8.474, 2.15, 19.053], [1.416, 8.41, 22.934], [10.024, 3.51, 18.921], [1.394, 0.742, 20.59], [4.863, 3.394, 20.801], [4.914, 1.725, 24.465], [4.916, 3.164, 22.937], [4.919, 8.41, 22.936], [1.41, 6.971, 24.464], [6.667, 9.822, 22.454], [10.162, 5.825, 24.04], [6.661, 10.01, 20.351], [1.514, 3.447, 20.649], [1.417, 3.163, 22.935], [3.164, 5.824, 24.042], [1.471, 5.944, 20.495], [8.414, 1.725, 24.464], [6.668, 4.57, 22.456], [-0.275, 10.101, 20.307], [6.53, 9.542, 16.256], [8.195, 1.959, 17.01], [3.885, 10.349, 10.144], [5.015, 9.807, 13.596], [8.4, 0.687, 20.488], [6.706, 0.976, 16.567], [6.298, 4.449, 15.966], [1.459, 6.47, 17.017], [6.658, 8.484, 19.024], [1.102, 2.616, 13.785], [2.514, 4.898, 17.116], [3.082, 1.131, 18.782], [-0.193, 8.926, 15.522], [3.493, 3.734, 18.658], [7.466, 0.579, 12.434], [3.017, 6.095, 12.915], [8.075, 7.455, 17.005]]}, "run_times": ["melt and quench of 2 cells with the learned potential PET-MAD, 64 runs (160 atoms): 2,134 to 6,205 s each on 4 vCPUs (AMD EPYC, Intel Xeon).", "r²SCAN relaxation, 126 runs (160 atoms): 122 to 906 s each on 16 vCPUs (AMD EPYC, Intel Xeon).", "HSE06 single point, 4 runs (160 atoms): 405 to 897 s each on 16 vCPUs (AMD EPYC, Intel Xeon)."]}